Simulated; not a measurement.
{"formula": "Ca4NH5", "space_group": "Immm", "property": "effective masses", "method": {"name": "r²SCAN without spin–orbit coupling or phonons, as the bare bands' conductivity masses, averaged over each edge's carriers at 300 K", "program": "The DFT code and BoltzTraP2 26.3.1", "known_error": "We have no test on bands as narrow as its holes', whose masses depend strongly on the functional, and whose real carriers often hop as small polarons, while in our tests the electrons' masses of 12 semiconductors were 8% off HSE06's."}, "notes": ["A carrier's mass is the harmonic mean over directions.", "The distance to the next band is the least at one k-point, among the states within 0.1 eV of the edge.", "Values are capped at 50 mₑ. A heavier mass is only rough, and the interpolation's noise can make it far too light.", "Coordinates of k are in the reciprocal axes of the conventional cell.", "The remaining notes are on the crystal's structure and ground state.", "The gap in r²SCAN is typically 20 to 30% too narrow, by our tests."], "values": {"electron_mass_mₑ": 0.95, "electron_masses_by_direction_mₑ": {"along b": 0.57, "along c": 1.1, "along a": 2.0}, "electron_density_of_states_mass_mₑ": 1.1, "effective_density_of_conduction_states_at_300_K_per_cm3": 2.8e+19, "conduction_bottom_at": "Γ", "distance_to_the_next_conduction_band_eV": 1.6, "hole_mass_mₑ": 9.7, "hole_masses_by_direction_mₑ": {"along a": 4.9, "along b": 10, "along c": "over 50"}, "hole_density_of_states_mass_mₑ": 27, "effective_density_of_valence_states_at_300_K_per_cm3": 3.4e+21, "valence_top_at": "zone-boundary point k = (0, 0.5, 0.5)", "distance_to_the_next_valence_band_eV": 0.0}, "structure": {"cell": {"a": 3.588, "b": 6.529, "c": 12.838}, "sites": [["Ca", "4g", 0, 0.2583, 0], ["Ca", "4i", 0, 0, 0.3065], ["N", "2c", 0.5, 0.5, 0], ["H", "2b", 0, 0.5, 0.5], ["H", "8l", 0, 0.2703, 0.1774]], "relaxed_in": "r²SCAN", "starting_structure": "a calculated one from the Alexandria database"}, "ground_state": {"method": "r²SCAN", "program": "dft", "energy_above_hull_meV_per_atom": 52, "magnetic_order": "none"}, "notes_on_the_results": {"notes": ["Holes, whose edge lies at the zone-boundary point k = (0, 0.5, 0.5): 4.89 mₑ along a, 10.1 along b and 210 along c, with a harmonic mean of 9.74. Their density-of-states mass, with all bands and valleys, is 26.5 mₑ. Two bands meet at the edge, to within 5 meV."]}, "run_times": {"this_property": ["r²SCAN single point with band energies (10 atoms, 60 k-points, bands at 77 k-points): 14 s on 4 vCPUs (Intel Xeon).", "r²SCAN single point with band energies, 4 runs (10 atoms, 60 k-points): from 4 s (bands at 300 k-points) to 9 s (bands at 320 k-points) on 16 vCPUs (Intel Xeon), summing to 27 s.", "BoltzTraP2, band interpolation and Boltzmann transport (10 atoms, 4 bands, 589 irreducible k-points): 8 s on 4 vCPUs (AMD EPYC).", "Together these used 8.7 vCPU-minutes."]}}